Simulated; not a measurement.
{"material": "Two layers of CdBr₂, antiparallel", "series": ["One layer on CdBr₂, antiparallel, on a common lattice: the upper layer changes", "CdBr₂ on one layer, antiparallel, on a common lattice: the lower layer changes", "Bilayers of one compound, octahedral (T), in which one layer is the mirror image of the other: the compound changes"], "method": "Plane-wave PAW DFT in VASP, with static nuclei and a dipole correction, for a free-standing stack. It's relaxed in r²SCAN+rVV10 at 380 eV and 12×12 k-points, and again in each of rev-vdW-DF2, optB86b-vdW and LDA, on that method's own lattice. The lattice is the lone layer's. HSE06-D3(BJ) gives single points on the r²SCAN+rVV10 structures, at 350 eV and 6×6 k-points. Levels are generalised Kohn–Sham ones, on the mesh and the lines of symmetry, or for HSE06 on its mesh and at the main method's edges and valleys. Spin–orbit coupling is left out unless it's named, and starts with spin were tried in r²SCAN+rVV10. Each layer's type of structure is assumed, and it may never have been made in that form. The whole upper layer is shifted along the cell's long diagonal, and at each shift only its mean place in the plane is held. Each stacking keeps its symmetry, which in the hollows is threefold. Barriers and stresses are read from a Fourier series through those energies and slopes. Real bilayers switch by moving their walls, so the barrier gives no coercive field. The FFT grids are set by hand, so that compared runs share them, and VASP warns wherever one is under its accurate size.", "definitions": "In the eclipsed stacking the facing anions lie over each other, and the hollow ones are a third and two thirds of the cell's long diagonal from it. A stacking's letters are its planes' sites from the bottom, with capitals for the anions and a space between layers. Two layers are parallel if the sites run the same way from the first plane of each to its second. The binding energy is against the layers alone on the same lattice, per area of one interface, and a spacing is between the facing planes of atoms. The potential's step is the electrostatic potential in the vacuum above less that below, and so is positive where the dipole points up. An electron's vacuum level is that much higher below than above. The polarisation is the dipole per area, which is ε₀ times the step. The moved electrons are those that cross the middle of a gap as the layers are put together.", "known_errors": ["Against measurements, r²SCAN+rVV10's mean absolute error, as a share of their mean, is 16% for the steps of BN's and four dichalcogenides' parallel stacks of 2 to 6 layers (chiefly Wang et al., arXiv:2108.07659, and Cao et al., arXiv:2407.20303; 14 values, mostly too low; 18% in changes between like cases, with 13 of 16 the right way; mark met); 2.8% for a BN bilayer's steps up to 1.7 GPa (arXiv:2609.30491; 5 values, mostly too high; 13% in changes between like cases, with 10 of 10 the right way; mark met); 6% for the splittings at K between the layers of WSe₂ (2 values; 36% in changes between like cases, with 1 of 1 the right way; mark met); 7% for bilayers' shear modes (10 values, mostly too low; 29% in changes between like cases, with 4 of 4 the right way; mark met); 6% for their breathing modes (7 values, mostly too low; 48% in changes between like cases, with 5 of 5 the right way; mark met); 51% for a shear wall's width in WS₂ (Weston et al., arXiv:1911.12664, who don't define it; 1 value, too high; mark missed); 0.3% for hexagonal layers' lattice constants, against their bulk crystals' (11 values, mostly too high; 2.2% in changes between like cases, with 53 of 53 the right way; mark met); 1.6% for the distances between layers' middles, against their bulk crystals' (13 values, mostly too high; 3.4% in changes between like cases, with 67 of 67 the right way; mark met). The marks are our own, and were set beforehand.", "Barriers and binding energies weren't checked against measurements. In an early sample of these bilayers, the bridge's energy differs from the RPA's by 6% (40 cases, and 30% at worst) in r²SCAN+rVV10, and by 77% (40 cases, mostly above, and 124% at worst) in HSE06-D3(BJ). Neither the RPA nor HSE06-D3(BJ) has its own spacings, on which that energy depends steeply.", "The LDA has no long-range dispersion. Its binding energies in an early sample of bilayers differ from r²SCAN+rVV10's by 34% (144 cases, mostly below, and 50% at worst).", "In an early sample, Quantum ESPRESSO differs from VASP by 7% (47 cases, mostly below, and at worst −9.9 against +1.9 mV) in the step, and 11% (56 cases, mostly below, and 18% at worst) in the bridge's energy. Each such percentage is the sum of the differences' sizes over the sum of the values'. A later case can differ by more than the sample's worst.", "A Janus layer's own step differs between the codes through Quantum ESPRESSO's potentials, which were made for PBE. In one MoSSe layer its step is 11% under VASP's with PseudoDojo's and 5% over with SG15's, while harder potentials move VASP's by under 2%.", "Band edges and gaps weren't checked against measurements. These methods' gaps, HSE06's included, are usually under a free layer's quasiparticle gap."], "layers_from_the_bottom": [{"layer": "CdBr₂", "structure": "octahedral (T)", "r²SCAN+rVV10": {"own_lattice_constant_A": 3.966, "strain_percent": 0.0, "size_of_its_own_step_V": 0.0}}], "symmetry": "The two hollow stackings are each other's mirror images, with the same energy and opposite dipoles. So only the first is listed, and the bridge and the eclipsed stacking have no vertical dipole.", "lattice_constant_A": {"r²SCAN+rVV10": 3.966, "rev-vdW-DF2": 3.98, "optB86b-vdW": 3.967, "LDA": 3.891}, "binding_energy_in_the_lower_hollow_meV_per_A2": {"r²SCAN+rVV10": 11.76, "LDA": 7.56}, "stackings": {"first hollow": {"sites": "AbC AcB", "spacing_A": {"r²SCAN+rVV10": 3.181, "rev-vdW-DF2": 3.16, "optB86b-vdW": 3.155, "LDA": 3.024}, "potential's_step_mV": {"r²SCAN+rVV10": -6.1, "rev-vdW-DF2": 3.1, "optB86b-vdW": 2.6, "LDA": 4.8, "HSE06-D3(BJ)": -5.8}, "upward_force_left_on_the_upper_layer_eV_per_A_per_cell": {"HSE06-D3(BJ)": -0.039}, "electrons_moved_up_1e12_per_cm2": {"r²SCAN+rVV10": [-0.01]}, "rise_of_the_mean_potential_at_the_atoms_between_the_layers_mV": {"r²SCAN+rVV10": -4.2, "rev-vdW-DF2": 3.3, "rev-vdW-DF2 with spin–orbit coupling": 3.5, "optB86b-vdW": 2.9, "LDA": 5.3, "HSE06": -4.1}, "shear_mode_of_rigid_layers_per_cm": {"r²SCAN+rVV10": 13.3, "rev-vdW-DF2": 12.9, "optB86b-vdW": 13.1, "LDA": 13.6}, "breathing_mode_of_rigid_layers_per_cm": {"r²SCAN+rVV10": 26.3, "rev-vdW-DF2": 25.3, "optB86b-vdW": 25.9, "LDA": 26.8}, "gap_eV": {"r²SCAN+rVV10": 3.701, "rev-vdW-DF2": 2.908, "rev-vdW-DF2 with spin–orbit coupling": 2.75, "optB86b-vdW": 2.964, "LDA": 2.987, "HSE06": 4.307}, "valence_and_conduction_edges_against_the_vacuum_above_eV": {"r²SCAN+rVV10": [-7.548, -3.847], "rev-vdW-DF2": [-7.314, -4.406], "rev-vdW-DF2 with spin–orbit coupling": [-7.148, -4.398], "optB86b-vdW": [-7.265, -4.301], "LDA": [-7.2, -4.213], "HSE06": [-7.99, -3.683]}, "their_places": {"r²SCAN+rVV10": ["Γ, with 47% and 53% on the layers from the bottom", "Γ, with 51% and 49% on the layers from the bottom"], "rev-vdW-DF2 with spin–orbit coupling": ["Γ, with 53% and 47% on the layers from the bottom", "Γ, with 50% and 50% on the layers from the bottom"], "HSE06": ["Γ, with 47% and 53% on the layers from the bottom", "Γ, with 51% and 49% on the layers from the bottom"]}}, "bridge": {"sites": "midway between the hollows", "energy_over_the_first_hollow_meV_per_cell": {"r²SCAN+rVV10": 13.69, "LDA": 13.07, "HSE06-D3(BJ)": 17.21}, "spacing_A": {"r²SCAN+rVV10": 3.312, "LDA": 3.156}, "upward_force_left_on_the_upper_layer_eV_per_A_per_cell": {"HSE06-D3(BJ)": -0.043}}, "eclipsed": {"sites": "AbC CbA", "energy_over_the_first_hollow_meV_per_cell": {"r²SCAN+rVV10": 62.08, "LDA": 51.3, "HSE06-D3(BJ)": 80.81}, "spacing_A": {"r²SCAN+rVV10": 3.86, "rev-vdW-DF2": 3.822, "optB86b-vdW": 3.804, "LDA": 3.727}, "upward_force_left_on_the_upper_layer_eV_per_A_per_cell": {"HSE06-D3(BJ)": -0.039}}}, "sliding_between_the_hollows": {"change_in_the_step_from_the_first_to_the_second_mV": {"r²SCAN+rVV10": 12.2, "rev-vdW-DF2": -6.2, "optB86b-vdW": -5.3, "LDA": -9.7, "HSE06-D3(BJ)": 11.6}, "half_the_change_in_polarisation_pC_per_m": {"r²SCAN+rVV10": 0.054, "rev-vdW-DF2": 0.028, "optB86b-vdW": 0.023, "LDA": 0.043, "HSE06-D3(BJ)": 0.051}, "methods_agree_on_that_change's_sign": "no", "barrier_from_the_lower_hollow_meV_per_cell": {"r²SCAN+rVV10": 13.69, "LDA": 13.07}, "barrier_from_the_lower_hollow_meV_per_A2": {"r²SCAN+rVV10": 1.006, "LDA": 0.997}, "largest_shear_stress_out_of_the_lower_hollow_MPa": {"r²SCAN+rVV10": 223.0, "LDA": 229.0}}, "lone_wall_between_opposite_domains": {"model": "These are worked out from each method's sliding curve and the layer's stiffness, by the continuum Frenkel–Kontorova model of two flat sheets that share the strain, and not from a cell with a wall in it. A shear wall runs along the slip, and a tensile one across it. The width is the slip over its steepest gradient.", "layer's_C11_and_C12_N_per_m": {"r²SCAN+rVV10": [32.0, 10.7], "rev-vdW-DF2": [29.0, 9.5], "optB86b-vdW": [29.5, 9.6], "LDA": [32.0, 10.0]}, "shear_wall's_energy_eV_per_nm": {"r²SCAN+rVV10": 0.398, "rev-vdW-DF2": 0.373, "optB86b-vdW": 0.386, "LDA": 0.398}, "shear_wall's_width_nm": {"r²SCAN+rVV10": 2.95, "rev-vdW-DF2": 2.85, "optB86b-vdW": 2.8, "LDA": 2.95}, "tensile_wall's_energy_eV_per_nm": {"r²SCAN+rVV10": 0.688, "rev-vdW-DF2": 0.644, "optB86b-vdW": 0.665, "LDA": 0.68}, "tensile_wall's_width_nm": {"r²SCAN+rVV10": 5.1, "rev-vdW-DF2": 4.92, "optB86b-vdW": 4.83, "LDA": 5.03}}, "r²SCAN+rVV10_along_the_long_diagonal": {"shift_from_the_eclipsed_stacking_A": [0.0, 1.145, 2.289, 2.862, 3.434], "energy_meV_per_cell": [62.08, 40.32, 0.0, 7.9, 13.69], "spacing_A": [3.86, 3.583, 3.181, 3.257, 3.312], "potential's_step_mV": [0.0, -0.9, -6.1, -2.7, 0.0]}, "r²SCAN+rVV10_structure_in_the_first_hollow": {"cell_A": [[3.4342, -1.9828, 0.0], [3.4342, 1.9828, 0.0], [0.0, 0.0, 24.0]], "fractional_positions": {"Br": "0.0000 0.0000 0.3023; 0.6667 0.6667 0.4337; 0.0000 0.0000 0.5663; 0.3333 0.3333 0.6976", "Cd": "0.3333 0.3333 0.3681; 0.6667 0.6667 0.6319"}}, "run_times": ["r²SCAN+rVV10 relaxation in VASP, 7 runs (3 to 6 atoms): 150 to 557 s each on 8 vCPUs (AMD EPYC, Intel Xeon).", "r²SCAN+rVV10 relaxation in VASP, 4 runs (6 atoms): 489 to 673 s each on 16 vCPUs (AMD EPYC).", "r²SCAN+rVV10 single point and bands in VASP (6 atoms): 206 s on 16 vCPUs (AMD EPYC).", "r²SCAN+rVV10 single points in VASP (6 atoms): 1,016 s on 8 vCPUs (AMD EPYC).", "rev-vdW-DF2 relaxation in VASP, 9 runs (3 to 6 atoms): 43 to 480 s each on 8 vCPUs (AMD EPYC, Intel Xeon).", "rev-vdW-DF2 single point and bands in VASP (6 atoms): 57 s on 16 vCPUs (AMD EPYC).", "rev-vdW-DF2 single point and bands with spin–orbit coupling in VASP (6 atoms): 353 s on 32 vCPUs (AMD EPYC).", "rev-vdW-DF2 single points in VASP (6 atoms): 363 s on 8 vCPUs (AMD EPYC).", "optB86b-vdW relaxation in VASP, 9 runs (3 to 6 atoms): 45 to 660 s each on 8 vCPUs (AMD EPYC, Intel Xeon).", "optB86b-vdW single point and bands in VASP (6 atoms): 62 s on 16 vCPUs (AMD EPYC).", "optB86b-vdW single points in VASP (6 atoms): 357 s on 8 vCPUs (AMD EPYC).", "LDA relaxation in VASP, 9 runs (3 to 6 atoms): 20 to 446 s each on 8 vCPUs (AMD EPYC).", "LDA single point and bands in VASP (6 atoms): 96 s on 8 vCPUs (AMD EPYC).", "LDA single points in VASP (6 atoms): 210 s on 8 vCPUs (Intel Xeon).", "HSE06-D3(BJ) single point in VASP, 3 runs (6 atoms): 281 to 348 s each on 32 vCPUs (AMD EPYC).", "r²SCAN+rVV10 single points with spin in VASP (6 atoms): 733 s on 8 vCPUs (AMD EPYC).", "r²SCAN+rVV10 single points of the layers, together and alone, in VASP (6 atoms): 398 s on 8 vCPUs (AMD EPYC)."]}